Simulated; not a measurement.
{"film": "hydrogenated amorphous silicon, with 10% H", "gas": "H₂", "bond": "Si–Si", "reaction": "Si–Si + H₂ → Si–H + H–Si", "method": "Plane-wave PAW DFT in VASP 6.6.1, at Γ, in fixed periodic cells with one molecule and no spin. The learned potential PET-MAD, with D3(BJ), proposed paths from each bond's roomiest sides, chose the bonds that DFT repeats, and chose the optimiser's steps. r²SCAN+rVV10 converged every minimum and saddle on its own forces at 400 eV, and relaxed down both sides of each saddle. Vibrations, and the energies that an outcome or a doubt quotes, are also at those settings. The other energies are single points at those structures, at 600 eV and with harder PAW datasets for most non-metals, in r²SCAN+rVV10, r²SCAN, rev-vdW-DF2 and PBE0-D3(BJ), of which the last three may prefer other structures. The top and the products were also tried as a triplet and with opposed spins, in r²SCAN+rVV10.", "cells": "The film is modelled by 6 periodic cells, with no surface, which were chosen from 20 for a low energy, a wide gap and few dangling bonds. First learned NEP potentials quenched them from the melt at a median of about 20 K/ps and a chosen density, with springs against gas molecules, and the learned PET-MAD-S 1.6 annealed those. r²SCAN, in an earlier build of our DFT code, then aged each by keeping whichever of over 100 local disturbances lowered it, and r²SCAN+rVV10 relaxed it to zero stress. This record uses 3 of them, with their atoms relaxed again in VASP.", "atoms_in_a_cell": {"H": 12, "Si": 108}, "check_against_measurements": "These reactions missed our check against the literature, which is thin, and covers only H₂O and H₂ at Si–O, Ge–O, Si–Si and Si–N. With zero-point energies, r²SCAN+rVV10's lowest energies of reaction were 0.5 to 1.6 eV under four measured enthalpies, in silica, a sodium silicate and amorphous silicon, with one sign right. That mean error of 1.1 eV, or 530% of their size, misses both our first mark of 35% and the looser 0.3 eV that replaced it. Looking afterwards, we found each measured value between our lowest and typical ones, so these quickly made cells' most strained bonds are probably weaker than those that such measurements see. Only two of three measured orders were right, as H₂ came out harder to free from silicon than from its nitride. Two barriers met their mark of 25% on average, which says little: H₂'s release from silicon was 36% too high, and SiO₂'s typical barrier for H₂O matched a value that a model only extrapolates from the growth of cracks.", "known_errors": "In 14 such reactions of small molecules, all four functionals put the top too low against CCSD(T), by 0.16 to 0.23 eV on average (12 to 18%). So their agreement doesn't bound the error, and a rate may be 10³ to 10⁴ times too high at 25 °C, though tunnelling would raise the true one. Their energies of reaction were 0.03 to 0.05 eV off (4 to 8%). At 26 bonds in films, none of them a sulphide or selenide, our second DFT code agreed in r²SCAN+rVV10 to about 0.01 eV (1 to 2%). So did a 2×2×2 mesh, but for In₂O₃ and silicon's Si–Si, where it was 0.05 to 0.08 eV higher (3 to 13%). The search can miss the molecule's lowest pose near a bond, which leaves a barrier too low. The rest is by the learned potential. In a cell twice as wide, tops moved by 0.05 eV on average (3%) and products by 0.08 eV (13%), mostly down. The choice of random bonds leaves a typical value unsure by about 0.2 eV (11% of a top, and 27% of an energy of reaction), and a lowest value depends on these cells' few most strained bonds. In eight cases of silicon's compounds with no metal, a search with twice the effort moved no lowest or median top or energy of reaction by over 0.07 eV (7% of their mean size).", "definitions": "The molecule H–Y splits across one of the film's bonds M–X, to give M–Y and X–H. Here M is Si, X is Si, and Y is the molecule's other H. Energies over the free gas include the strain of making room in a cell of fixed volume, which a surface would spare, and which can outweigh the bonds' own energies in a dense film or for a large molecule. The molecule reacts alone, inside the film. A second molecule, a surface, a charge or a radical can lower the barrier greatly. Other reactions, as where H goes to an atom that isn't bonded to M, weren't searched, and may be easier or end lower. These products too may lie lower once they have moved further apart. The top is the path's highest saddle, and the barrier counts from the lowest minimum found before it, which is usually the intact molecule near the bond or bound to M. Its way through the film to that minimum isn't included, and may be the slower step. The potential also proposed other forms of the molecule and of the products near the path's two ends, and the ways between those and the path weren't followed. The energy of reaction is that of the products' lowest form found. Where the film relaxed lower once the gas was taken away, energies count from that. Rates are for one bond, by harmonic transition-state theory, with no tunnelling or back reaction. Only the molecule, M, X and X's own H vibrate, none more softly than 60 cm⁻¹. A prefactor goes with the barrier as given, and so holds the zero-point term. The rate at 1 bar is the rate once there times the chance that a molecule is there, in equilibrium with an ideal gas, and free energies have each gas at 1 bar. The film needn't last at these temperatures.", "search": "The cells have 1260 such bonds, counting each from both ends. The potential searched 24 at random, and 24 more whose tops or products were their cell's lowest in a quicker look at the rest. At the random ones it found a saddle at 19, products that didn't last at 4 and other bonds reacting too or instead at 1. Those counts aren't DFT's.", "summary_eV": {"the lowest top over the free gas": {"r²SCAN+rVV10": 0.87, "r²SCAN": 0.94, "rev-vdW-DF2": 0.94, "PBE0-D3(BJ)": 0.88}, "the barrier at the bond with the lowest top": {"r²SCAN+rVV10": 0.64, "r²SCAN": 0.63, "rev-vdW-DF2": 0.7, "PBE0-D3(BJ)": 0.79}, "the lowest energy of reaction": {"r²SCAN+rVV10": -1.3, "r²SCAN": -1.23, "rev-vdW-DF2": -1.13, "PBE0-D3(BJ)": -1.42}, "a typical top over the free gas": {"r²SCAN+rVV10": 2.04, "r²SCAN": 2.14, "rev-vdW-DF2": 1.91, "PBE0-D3(BJ)": 2.04, "note": "It's over 3 bonds."}, "a typical barrier": {"r²SCAN+rVV10": 1.86, "r²SCAN": 1.87, "rev-vdW-DF2": 1.74, "PBE0-D3(BJ)": 1.97, "note": "It's over 3 bonds."}, "a typical energy of reaction": {"r²SCAN+rVV10": 0.88, "r²SCAN": 0.96, "rev-vdW-DF2": 0.88, "PBE0-D3(BJ)": 0.76, "note": "It's over 3 bonds."}}, "methods_agree_on": {"the sign of the lowest energy of reaction": true, "the sign of a typical energy of reaction": true, "the order of the bonds' tops": true, "the order of their energies of reaction": false}, "bonds": [{"cell": 1, "atoms_M_and_X": [65, 43], "chosen_for": "being typical", "outcome": "The path has one saddle.", "over_the_free_gas_and_the_bare_film_eV": {"before the top": {"r²SCAN+rVV10": 0.45, "r²SCAN": 0.55, "rev-vdW-DF2": 0.43, "PBE0-D3(BJ)": 0.28}, "top": {"r²SCAN+rVV10": 2.0, "r²SCAN": 2.1, "rev-vdW-DF2": 1.9, "PBE0-D3(BJ)": 1.91}, "products": {"r²SCAN+rVV10": 0.97, "r²SCAN": 1.06, "rev-vdW-DF2": 0.9, "PBE0-D3(BJ)": 0.92}}, "barrier_eV": {"r²SCAN+rVV10": 1.55, "r²SCAN": 1.55, "rev-vdW-DF2": 1.47, "PBE0-D3(BJ)": 1.63}, "r²SCAN+rVV10": {"zero-point_energies_to_add_eV": {"before the top": 0.09, "top": 0.01, "products": 0.1}, "top's_imaginary_wavenumber_with_the_rest_of_the_film_held_per_cm": 1023, "bare_film": {"M's_neighbours_Å": "Si 2.35, Si 2.36, Si 2.41, Si 2.42", "X's_neighbours_Å": "Si 2.36, Si 2.36, Si 2.37, Si 2.39", "angles_at_X_from_M_degrees": [88, 102, 111], "distances_Å": {"M–X": 2.36}, "Bader_charges": {"M": 0.0, "X": 0.04}, "gap_at_Γ_eV": {"r²SCAN+rVV10": 1.17, "PBE0-D3(BJ)": 2.23}}, "before the top": {"distances_Å": {"M–X": 2.37, "M–Y": 3.24, "Y–H": 0.76, "X–H": 3.39}, "Bader_charges": {"M": -0.01, "X": 0.04, "Y": -0.01, "H": -0.06}, "Y's_neighbours_Å": "H 0.76", "gap_at_Γ_eV": {"r²SCAN+rVV10": 1.22, "PBE0-D3(BJ)": 2.28}}, "top": {"distances_Å": {"M–X": 2.79, "M–Y": 1.78, "Y–H": 1.19, "X–H": 1.74}, "Bader_charges": {"M": 0.63, "X": 0.13, "Y": -0.38, "H": -0.44}, "other_bonds_changed": {"made": {"Si(M)–Si": 1, "Si(M)–H(H)": 1}}, "gap_at_Γ_eV": {"r²SCAN+rVV10": 1.07, "PBE0-D3(BJ)": 2.08}}, "products": {"distances_Å": {"M–X": 3.21, "M–Y": 1.61, "Y–H": 2.42, "X–H": 1.54}, "Bader_charges": {"M": 0.9, "X": 0.43, "Y": -0.59, "H": -0.65}, "Y's_neighbours_Å": "Si 1.61", "other_bonds_changed": {"made": {"Si(M)–Si": 1}}, "gap_at_Γ_eV": {"r²SCAN+rVV10": 0.76, "PBE0-D3(BJ)": 1.68}}, "atoms_about_M_at_the_top_Å": "Si(M) 0.00 0.00 0.00; H(H) -1.04 0.38 1.33; H(Y) 0.07 0.53 1.70; Si 0.15 -0.58 -2.35; Si 0.14 -2.04 1.31; Si -0.44 2.36 -0.39; Si 2.58 0.75 -0.12; Si(X) -2.68 0.14 0.77; Si 2.09 2.09 1.87; Si -2.75 2.15 -0.44; Si 0.03 3.20 1.77; Si -1.30 -1.59 3.30; Si -2.48 0.45 3.08; Si -3.87 -1.92 0.35; Si -1.11 2.26 3.71; H -4.85 1.57 1.00", "rates": {"25 °C": {"log10_prefactor_per_s": 13.6, "log10_rate_once_there_per_s": -12.5, "log10_rate_at_1_bar_per_s": -26.3, "its_range_over_the_methods": [-27.9, -24.5], "free_energy_of_reaction_eV": 1.37}, "400 °C": {"log10_prefactor_per_s": 12.6, "log10_rate_once_there_per_s": 1.0, "log10_rate_at_1_bar_per_s": -7.9, "its_range_over_the_methods": [-8.6, -7.1], "free_energy_of_reaction_eV": 1.86}, "900 °C": {"log10_prefactor_per_s": 12.3, "log10_rate_once_there_per_s": 5.6, "log10_rate_at_1_bar_per_s": -1.5, "its_range_over_the_methods": [-1.9, -1.1], "free_energy_of_reaction_eV": 2.49}}}}, {"cell": 1, "atoms_M_and_X": [87, 53], "chosen_for": "a low top", "outcome": "The path has 2 saddles.", "over_the_free_gas_and_the_bare_film_eV": {"before the top": {"r²SCAN+rVV10": 0.22, "r²SCAN": 0.31, "rev-vdW-DF2": 0.25, "PBE0-D3(BJ)": 0.09}, "top": {"r²SCAN+rVV10": 1.06, "r²SCAN": 1.14, "rev-vdW-DF2": 1.11, "PBE0-D3(BJ)": 1.08}, "products": {"r²SCAN+rVV10": 0.23, "r²SCAN": 0.3, "rev-vdW-DF2": 0.34, "PBE0-D3(BJ)": 0.02}}, "barrier_eV": {"r²SCAN+rVV10": 0.84, "r²SCAN": 0.83, "rev-vdW-DF2": 0.86, "PBE0-D3(BJ)": 0.99}, "r²SCAN+rVV10": {"zero-point_energies_to_add_eV": {"before the top": 0.08, "top": 0.04, "products": 0.15}, "top's_imaginary_wavenumber_with_the_rest_of_the_film_held_per_cm": 71, "each_step's_start,_saddle_and_end_over_the_path's_start,_at_the_search's_settings,_eV": [[0.0, 0.83, 0.03], [-0.46, 0.74, 0.0]], "bare_film": {"M's_neighbours_Å": "Si 2.37, Si 2.42, Si 2.47, Si 2.51", "X's_neighbours_Å": "Si 2.34, Si 2.37, Si 2.40, Si 2.42", "angles_at_X_from_M_degrees": [84, 121, 131], "distances_Å": {"M–X": 2.37}, "Bader_charges": {"M": 0.0, "X": 0.04}, "gap_at_Γ_eV": {"r²SCAN+rVV10": 1.17, "PBE0-D3(BJ)": 2.23}}, "before the top": {"distances_Å": {"M–X": 2.38, "M–Y": 4.07, "Y–H": 0.76, "X–H": 2.94}, "Bader_charges": {"M": 0.01, "X": 0.05, "Y": -0.06, "H": -0.01}, "Y's_neighbours_Å": "H 0.76", "gap_at_Γ_eV": {"r²SCAN+rVV10": 1.15, "PBE0-D3(BJ)": 2.22}}, "top": {"distances_Å": {"M–X": 2.4, "M–Y": 1.7, "Y–H": 0.98, "X–H": 3.02}, "Bader_charges": {"M": 0.47, "X": 0.04, "Y": -0.32, "H": -0.25}, "other_bonds_changed": {"made": {"Si–H(H)": 1}}, "gap_at_Γ_eV": {"r²SCAN+rVV10": 0.75, "PBE0-D3(BJ)": 1.72}}, "products": {"distances_Å": {"M–X": 3.13, "M–Y": 1.5, "Y–H": 1.99, "X–H": 1.48}, "Bader_charges": {"M": 0.66, "X": 0.54, "Y": -0.63, "H": -0.65}, "Y's_neighbours_Å": "Si 1.50", "gap_at_Γ_eV": {"r²SCAN+rVV10": 1.25, "PBE0-D3(BJ)": 2.31}}, "atoms_about_M_at_the_top_Å": "Si(M) 0.00 0.00 0.00; H(Y) 1.38 -0.07 -0.98; Si(X) 0.37 2.37 -0.04; Si -0.24 -0.18 2.40; Si -1.69 0.25 -1.77; H(H) 1.80 0.35 -1.76; Si 0.41 -2.57 0.22; Si -1.59 2.58 1.25; Si -0.38 -0.02 -3.72; Si 2.11 -0.14 -3.33; Si 2.39 3.12 1.03; Si -0.03 3.93 -1.70; Si 3.90 -1.39 -2.44", "rates": {"25 °C": {"log10_prefactor_per_s": 13.1, "log10_rate_once_there_per_s": -1.1, "log10_rate_at_1_bar_per_s": -11.1, "its_range_over_the_methods": [-12.3, -11.1], "free_energy_of_reaction_eV": 0.69}, "400 °C": {"log10_prefactor_per_s": 12.4, "log10_rate_once_there_per_s": 6.1, "log10_rate_at_1_bar_per_s": -1.3, "its_range_over_the_methods": [-1.9, -1.3], "free_energy_of_reaction_eV": 1.18}, "900 °C": {"log10_prefactor_per_s": 12.1, "log10_rate_once_there_per_s": 8.5, "log10_rate_at_1_bar_per_s": 2.1, "its_range_over_the_methods": [1.8, 2.1], "free_energy_of_reaction_eV": 1.82}}}, "doubts": ["Some of these results are doubtful; see the notes after them."], "notes_on_the_results": {"doubts": ["The path's stretches weren't all joined by saddles' own descents, so it may have a further hump."]}}, {"cell": 1, "atoms_M_and_X": [99, 70], "chosen_for": "low products", "outcome": "The path has 2 saddles. The products' lowest form is 1.37 eV under the path's own end.", "over_the_free_gas_and_the_bare_film_eV": {"before the top": {"r²SCAN+rVV10": 0.23, "r²SCAN": 0.31, "rev-vdW-DF2": 0.25, "PBE0-D3(BJ)": 0.09}, "top": {"r²SCAN+rVV10": 1.36, "r²SCAN": 1.46, "rev-vdW-DF2": 1.28, "PBE0-D3(BJ)": 1.18}, "products": {"r²SCAN+rVV10": -1.3, "r²SCAN": -1.23, "rev-vdW-DF2": -1.13, "PBE0-D3(BJ)": -1.42}}, "barrier_eV": {"r²SCAN+rVV10": 1.13, "r²SCAN": 1.15, "rev-vdW-DF2": 1.02, "PBE0-D3(BJ)": 1.09}, "r²SCAN+rVV10": {"zero-point_energies_to_add_eV": {"before the top": 0.09, "top": 0.06, "products": 0.14}, "top's_imaginary_wavenumber_with_the_rest_of_the_film_held_per_cm": 269, "each_step's_start,_saddle_and_end_over_the_path's_start,_at_the_search's_settings,_eV": [[0.0, 1.08, 0.94], [0.94, 1.13, -0.16]], "bare_film": {"M's_neighbours_Å": "Si 2.33, Si 2.38, Si 2.43, Si 2.45", "X's_neighbours_Å": "Si 2.29, Si 2.35, Si 2.40, Si 2.43", "angles_at_X_from_M_degrees": [62, 91, 119], "distances_Å": {"M–X": 2.43}, "Bader_charges": {"M": -0.12, "X": -0.11}, "gap_at_Γ_eV": {"r²SCAN+rVV10": 1.17, "PBE0-D3(BJ)": 2.23}}, "before the top": {"distances_Å": {"M–X": 2.38, "M–Y": 3.12, "Y–H": 0.76, "X–H": 3.8}, "Bader_charges": {"M": -0.09, "X": -0.06, "Y": -0.07, "H": -0.01}, "Y's_neighbours_Å": "H 0.76", "gap_at_Γ_eV": {"r²SCAN+rVV10": 1.15, "PBE0-D3(BJ)": 2.21}}, "top": {"distances_Å": {"M–X": 3.6, "M–Y": 1.84, "Y–H": 0.83, "X–H": 2.62}, "Bader_charges": {"M": -0.35, "X": 0.14, "Y": -0.22, "H": 0.08}, "gap_at_Γ_eV": {"r²SCAN+rVV10": 0.88, "PBE0-D3(BJ)": 1.91}}, "products": {"distances_Å": {"M–X": 3.37, "M–Y": 1.5, "Y–H": 5.0, "X–H": 1.5}, "Bader_charges": {"M": 0.53, "X": 0.64, "Y": -0.64, "H": -0.62}, "Y's_neighbours_Å": "Si 1.50", "gap_at_Γ_eV": {"r²SCAN+rVV10": 1.14, "PBE0-D3(BJ)": 2.21}}, "atoms_about_M_at_the_top_Å": "Si(M) 0.00 0.00 0.00; H(Y) -0.69 1.48 0.84; H(H) -1.44 1.28 0.55; Si 1.80 -0.75 1.14; Si -1.84 -1.31 -0.31; Si 0.62 0.64 -2.18; Si(X) -3.51 0.33 -0.74; Si -2.48 2.31 -1.70; Si -1.26 4.04 -0.33; Si -4.04 0.77 1.52", "rates": {"25 °C": {"log10_prefactor_per_s": 12.8, "log10_rate_once_there_per_s": -6.3, "log10_rate_at_1_bar_per_s": -16.3, "its_range_over_the_methods": [-18.0, -13.4], "free_energy_of_reaction_eV": -0.84}, "400 °C": {"log10_prefactor_per_s": 12.5, "log10_rate_once_there_per_s": 4.0, "log10_rate_at_1_bar_per_s": -3.4, "its_range_over_the_methods": [-4.1, -2.1], "free_energy_of_reaction_eV": -0.34}, "900 °C": {"log10_prefactor_per_s": 12.3, "log10_rate_once_there_per_s": 7.5, "log10_rate_at_1_bar_per_s": 1.1, "its_range_over_the_methods": [0.7, 1.9], "free_energy_of_reaction_eV": 0.32}}}, "doubts": ["Some of these results are doubtful; see the notes after them."], "notes_on_the_results": {"doubts": ["The path's stretches weren't all joined by saddles' own descents, so it may have a further hump."]}}, {"cell": 1, "atoms_M_and_X": [106, 102], "chosen_for": "being typical", "outcome": "The path has 4 saddles. With the rest of the film held, the reacting atoms have no unstable vibration at the top, so their softest stands in for it, and any rate is rougher.", "over_the_free_gas_and_the_bare_film_eV": {"before the top": {"r²SCAN+rVV10": 0.23, "r²SCAN": 0.31, "rev-vdW-DF2": 0.25, "PBE0-D3(BJ)": 0.09}, "top": {"r²SCAN+rVV10": 2.35, "r²SCAN": 2.46, "rev-vdW-DF2": 2.14, "PBE0-D3(BJ)": 2.44}, "products": {"r²SCAN+rVV10": 0.73, "r²SCAN": 0.8, "rev-vdW-DF2": 0.78, "PBE0-D3(BJ)": 0.59}}, "barrier_eV": {"r²SCAN+rVV10": 2.13, "r²SCAN": 2.15, "rev-vdW-DF2": 1.89, "PBE0-D3(BJ)": 2.34}, "r²SCAN+rVV10": {"zero-point_energies_to_add_eV": {"before the top": 0.08, "top": 0.02, "products": 0.14}, "each_step's_start,_saddle_and_end_over_the_path's_start,_at_the_search's_settings,_eV": [[0.0, 1.64, 0.79], [0.8, 2.12, 1.4], [1.4, 1.79, 1.43], [1.43, 1.85, 0.5]], "bare_film": {"M's_neighbours_Å": "Si 2.32, Si 2.34, Si 2.36, Si 2.44", "X's_neighbours_Å": "Si 2.34, Si 2.41, Si 2.44, Si 2.45", "angles_at_X_from_M_degrees": [99, 107, 132], "distances_Å": {"M–X": 2.44}, "Bader_charges": {"M": -0.02, "X": -0.04}, "gap_at_Γ_eV": {"r²SCAN+rVV10": 1.17, "PBE0-D3(BJ)": 2.23}}, "before the top": {"distances_Å": {"M–X": 2.43, "M–Y": 3.06, "Y–H": 0.76, "X–H": 5.62}, "Bader_charges": {"M": -0.02, "X": -0.02, "Y": -0.06, "H": -0.01}, "Y's_neighbours_Å": "H 0.76", "gap_at_Γ_eV": {"r²SCAN+rVV10": 1.15, "PBE0-D3(BJ)": 2.22}}, "top": {"distances_Å": {"M–X": 2.44, "M–Y": 1.8, "Y–H": 2.34, "X–H": 3.3}, "Bader_charges": {"M": 0.37, "X": -0.08, "Y": -0.52, "H": -0.71}, "other_bonds_changed": {"made": {"Si–H(Y)": 1, "Si–Si": 1, "Si–H(H)": 1}}, "gap_at_Γ_eV": {"r²SCAN+rVV10": 0.71, "PBE0-D3(BJ)": 1.62}}, "products": {"distances_Å": {"M–X": 3.64, "M–Y": 1.51, "Y–H": 1.78, "X–H": 1.48}, "Bader_charges": {"M": 0.56, "X": 0.55, "Y": -0.62, "H": -0.64}, "Y's_neighbours_Å": "Si 1.51", "gap_at_Γ_eV": {"r²SCAN+rVV10": 1.15, "PBE0-D3(BJ)": 2.2}}, "atoms_about_M_at_the_top_Å": "Si(M) 0.00 0.00 0.00; H(Y) -1.21 0.00 1.32; Si 2.07 -0.48 1.06; Si 0.66 -0.30 -2.26; Si -2.00 -1.20 -0.61; Si(X) -0.06 2.42 -0.33; Si -2.83 -0.64 1.48; H(H) -2.69 1.80 1.56; Si -2.29 2.90 -0.85; Si 1.43 2.90 -2.18; Si -0.22 1.03 3.85; Si -2.34 1.57 3.03; Si -0.06 4.25 1.39; Si -2.76 3.68 1.36", "rates": {"25 °C": {"log10_prefactor_per_s": 13.5, "log10_rate_once_there_per_s": -22.5, "log10_rate_at_1_bar_per_s": -32.6, "its_range_over_the_methods": [-34.3, -29.0], "free_energy_of_reaction_eV": 1.16}, "400 °C": {"log10_prefactor_per_s": 12.7, "log10_rate_once_there_per_s": -3.2, "log10_rate_at_1_bar_per_s": -10.6, "its_range_over_the_methods": [-11.4, -9.0], "free_energy_of_reaction_eV": 1.63}, "900 °C": {"log10_prefactor_per_s": 12.4, "log10_rate_once_there_per_s": 3.3, "log10_rate_at_1_bar_per_s": -3.1, "its_range_over_the_methods": [-3.6, -2.2], "free_energy_of_reaction_eV": 2.25}}}}, {"cell": 1, "atoms_M_and_X": [106, 103], "chosen_for": "a low top", "outcome": "The path has 3 saddles. With the rest of the film held, the reacting atoms have no unstable vibration at the top, so their softest stands in for it, and any rate is rougher.", "over_the_free_gas_and_the_bare_film_eV": {"before the top": {"r²SCAN+rVV10": 0.23, "r²SCAN": 0.31, "rev-vdW-DF2": 0.25, "PBE0-D3(BJ)": 0.09}, "top": {"r²SCAN+rVV10": 0.87, "r²SCAN": 0.94, "rev-vdW-DF2": 0.94, "PBE0-D3(BJ)": 0.88}, "products": {"r²SCAN+rVV10": 0.19, "r²SCAN": 0.26, "rev-vdW-DF2": 0.28, "PBE0-D3(BJ)": -0.01}}, "barrier_eV": {"r²SCAN+rVV10": 0.64, "r²SCAN": 0.63, "rev-vdW-DF2": 0.7, "PBE0-D3(BJ)": 0.79}, "r²SCAN+rVV10": {"zero-point_energies_to_add_eV": {"before the top": 0.09, "top": 0.03, "products": 0.14}, "each_step's_start,_saddle_and_end_over_the_path's_start,_at_the_search's_settings,_eV": [[0.0, 0.64, -0.4], [-0.4, 0.27, 0.19], [0.19, 0.58, -0.04]], "bare_film": {"M's_neighbours_Å": "Si 2.32, Si 2.34, Si 2.36, Si 2.44", "X's_neighbours_Å": "Si 2.31, Si 2.32, Si 2.34, Si 2.46", "angles_at_X_from_M_degrees": [93, 104, 139], "distances_Å": {"M–X": 2.34}, "Bader_charges": {"M": -0.02, "X": 0.07}, "gap_at_Γ_eV": {"r²SCAN+rVV10": 1.17, "PBE0-D3(BJ)": 2.23}}, "before the top": {"distances_Å": {"M–X": 2.34, "M–Y": 3.1, "Y–H": 0.76, "X–H": 3.19}, "Bader_charges": {"M": -0.02, "X": 0.07, "Y": -0.06, "H": -0.02}, "Y's_neighbours_Å": "H 0.76", "gap_at_Γ_eV": {"r²SCAN+rVV10": 1.16, "PBE0-D3(BJ)": 2.22}}, "top": {"distances_Å": {"M–X": 2.35, "M–Y": 2.61, "Y–H": 0.95, "X–H": 2.53}, "Bader_charges": {"M": -0.03, "X": 0.39, "Y": -0.28, "H": -0.22}, "other_bonds_changed": {"made": {"Si–H(H)": 1, "Si(X)–H(Y)": 1}}, "gap_at_Γ_eV": {"r²SCAN+rVV10": 0.8, "PBE0-D3(BJ)": 1.79}}, "products": {"distances_Å": {"M–X": 3.12, "M–Y": 1.5, "Y–H": 2.28, "X–H": 1.49}, "Bader_charges": {"M": 0.55, "X": 0.61, "Y": -0.65, "H": -0.64}, "Y's_neighbours_Å": "Si 1.50", "gap_at_Γ_eV": {"r²SCAN+rVV10": 1.14, "PBE0-D3(BJ)": 2.21}}, "atoms_about_M_at_the_top_Å": "Si(M) 0.00 0.00 0.00; Si 0.52 -0.57 -2.21; Si(X) -2.08 -1.07 -0.27; Si 1.97 -0.66 1.12; Si -0.22 2.36 -0.26; H(Y) -1.11 -2.33 0.36; Si -2.82 0.64 -1.70; H(H) -1.13 -3.24 0.61; Si -3.17 -0.67 1.72; Si -3.30 -2.79 -1.81; Si -1.16 -4.86 0.06", "rates": {"25 °C": {"log10_prefactor_per_s": 13.3, "log10_rate_once_there_per_s": 2.5, "log10_rate_at_1_bar_per_s": -7.6, "its_range_over_the_methods": [-8.9, -7.6], "free_energy_of_reaction_eV": 0.64}, "400 °C": {"log10_prefactor_per_s": 12.6, "log10_rate_once_there_per_s": 7.8, "log10_rate_at_1_bar_per_s": 0.3, "its_range_over_the_methods": [-0.2, 0.3], "free_energy_of_reaction_eV": 1.13}, "900 °C": {"log10_prefactor_per_s": 12.3, "log10_rate_once_there_per_s": 9.5, "log10_rate_at_1_bar_per_s": 3.1, "its_range_over_the_methods": [2.8, 3.1], "free_energy_of_reaction_eV": 1.77}}}}, {"cell": 3, "atoms_M_and_X": [47, 112], "chosen_for": "being typical", "outcome": "The path has one saddle.", "over_the_free_gas_and_the_bare_film_eV": {"before the top": {"r²SCAN+rVV10": -0.13, "r²SCAN": -0.03, "rev-vdW-DF2": -0.16, "PBE0-D3(BJ)": -0.16}, "top": {"r²SCAN+rVV10": 1.76, "r²SCAN": 1.86, "rev-vdW-DF2": 1.68, "PBE0-D3(BJ)": 1.79}, "products": {"r²SCAN+rVV10": 0.95, "r²SCAN": 1.02, "rev-vdW-DF2": 0.95, "PBE0-D3(BJ)": 0.77}}, "barrier_eV": {"r²SCAN+rVV10": 1.89, "r²SCAN": 1.9, "rev-vdW-DF2": 1.84, "PBE0-D3(BJ)": 1.95}, "r²SCAN+rVV10": {"zero-point_energies_to_add_eV": {"before the top": 0.03, "top": 0.03, "products": 0.14}, "top's_imaginary_wavenumber_with_the_rest_of_the_film_held_per_cm": 1242, "bare_film": {"M's_neighbours_Å": "Si 2.33, Si 2.33, Si 2.37, Si 2.43", "X's_neighbours_Å": "Si 2.33, Si 2.38, Si 2.43, Si 2.47", "angles_at_X_from_M_degrees": [89, 111, 134], "distances_Å": {"M–X": 2.33}, "Bader_charges": {"M": 0.02, "X": 0.1}, "gap_at_Γ_eV": {"r²SCAN+rVV10": 1.25, "PBE0-D3(BJ)": 2.33}}, "before the top": {"distances_Å": {"M–X": 2.33, "M–Y": 3.47, "Y–H": 0.75, "X–H": 3.32}, "Bader_charges": {"M": 0.02, "X": 0.09, "Y": 0.01, "H": -0.02}, "Y's_neighbours_Å": "H 0.75", "gap_at_Γ_eV": {"r²SCAN+rVV10": 1.25, "PBE0-D3(BJ)": 2.33}}, "top": {"distances_Å": {"M–X": 2.47, "M–Y": 1.68, "Y–H": 1.21, "X–H": 1.81}, "Bader_charges": {"M": 0.61, "X": 0.13, "Y": -0.44, "H": -0.44}, "other_bonds_changed": {"made": {"Si(M)–H(H)": 1}}, "gap_at_Γ_eV": {"r²SCAN+rVV10": 1.15, "PBE0-D3(BJ)": 2.17}}, "products": {"distances_Å": {"M–X": 2.95, "M–Y": 1.51, "Y–H": 2.1, "X–H": 1.5}, "Bader_charges": {"M": 0.73, "X": 0.59, "Y": -0.64, "H": -0.68}, "Y's_neighbours_Å": "Si 1.51", "gap_at_Γ_eV": {"r²SCAN+rVV10": 1.3, "PBE0-D3(BJ)": 2.37}}, "atoms_about_M_at_the_top_Å": "Si(M) 0.00 0.00 0.00; H(H) -1.61 0.32 0.15; H(Y) -1.26 -0.46 1.01; Si 1.50 0.40 1.70; Si 0.72 -2.16 -0.81; Si(X) -1.60 1.29 -1.37; Si 1.67 1.07 -1.67; Si -1.50 -0.45 -3.09; Si -1.21 3.63 -1.53; Si -3.97 1.77 -0.67; H -3.89 2.55 -1.97", "rates": {"25 °C": {"log10_prefactor_per_s": 10.6, "log10_rate_once_there_per_s": -21.3, "log10_rate_at_1_bar_per_s": -22.5, "its_range_over_the_methods": [-24.3, -21.3], "free_energy_of_reaction_eV": 1.38}, "400 °C": {"log10_prefactor_per_s": 9.9, "log10_rate_once_there_per_s": -4.2, "log10_rate_at_1_bar_per_s": -6.1, "its_range_over_the_methods": [-6.9, -5.5], "free_energy_of_reaction_eV": 1.86}, "900 °C": {"log10_prefactor_per_s": 9.6, "log10_rate_once_there_per_s": 1.5, "log10_rate_at_1_bar_per_s": -0.5, "its_range_over_the_methods": [-0.9, -0.1], "free_energy_of_reaction_eV": 2.49}}}}], "run_times": ["r²SCAN+rVV10 relaxation of the film alone, in VASP, 3 runs (120 atoms): 260 to 339 s each on 16 vCPUs (AMD EPYC, Intel Xeon).", "a search for the reaction's paths with the learned potential PET-MAD and D3(BJ), 3 runs (122 atoms): 2,278 to 3,097 s each on 32 vCPUs (AMD EPYC).", "r²SCAN+rVV10 search for the saddle and its two sides, in VASP, with the learned potential PET-MAD choosing the steps, 6 runs (122 atoms): 1,829 to 19,817 s each on 16 vCPUs (AMD EPYC, Intel Xeon).", "r²SCAN+rVV10 relaxation of the products, in VASP, with the learned potential PET-MAD choosing the steps, 6 runs (122 atoms): 210 to 1,088 s each on 16 vCPUs (AMD EPYC, Intel Xeon).", "single points in r²SCAN+rVV10, then rev-vdW-DF2, then r²SCAN, then PBE0-D3(BJ), in VASP, 21 runs (2 to 122 atoms): 162 to 2,949 s each on 16 vCPUs (AMD EPYC, Intel Xeon).", "r²SCAN+rVV10 vibrations of the reacting atoms, by finite differences, in VASP, 24 runs (120 to 122 atoms): 731 to 2,503 s each on 16 vCPUs (AMD EPYC, Intel Xeon).", "r²SCAN+rVV10 single points with no spin, opposed spins and as a triplet, in VASP, 12 runs (122 atoms): 662 to 1,528 s each on 16 vCPUs (AMD EPYC, Intel Xeon).", "r²SCAN+rVV10 relaxation of the film once the gas is taken out, in VASP, with the learned potential PET-MAD choosing the steps, 6 runs (120 atoms): 251 to 553 s each on 16 vCPUs (AMD EPYC, Intel Xeon).", "r²SCAN+rVV10 single points with no spin, as a triplet and with opposed spins on the triplet's largest moments, in VASP, 3 runs (122 atoms): 923 to 1,623 s each on 16 vCPUs (AMD EPYC).", "r²SCAN+rVV10 relaxation and vibrations of the free gas, in VASP (2 atoms): 198 s on 16 vCPUs (AMD EPYC)."]}